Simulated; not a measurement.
{"material": "amorphous SiO₂/largely crystalline HfO₂ with an oxide layer of Yb", "family": "dipole layers between amorphous silica and largely crystalline hafnia", "design": {"dopant": "Yb", "codopant": null, "share": 50}, "added_cations_1e14_per_cm2": {"Yb": 7.26}, "method": "Learned potentials made this structure. NEP89 quenched the two films, and PET-MAD relaxed them, and then, with every mass set to 25 u, melted the middle of the stack at 5000 K, held it at 3200 K for 4.5 ps, cooled it to 1400 K in 9 ps and then to 100 K, and relaxed it. r²SCAN in VASP at 420 eV (PAW, Γ point, dipole correction) then relaxed it for up to 12 steps, towards 0.12 eV/Å. Atoms tagged 0 stayed where the potentials put them, and those tagged 2 moved as one body. A threshold shift is the vacuum step of a blank, which is the same stack with a layer of HfO₂, less this stack's. The learned potential is poor for open 4f shells, so it melted Lu in place of Yb, and only the DFT relaxation tells the two apart. There Yb is trivalent, with its 4f electrons held in the core, so their levels are left out of the gap. Our DFT code has no PAW file of Eu, Gd or Yb with 4f in the core, so VASP calculated these cells. The undoped ones are our DFT code's.", "check_against_measurements": "This method missed its check: for six elements, differences between mean shifts were 0.32 V off, where 0.25 was allowed and predicting no change gives 0.44. That supports a large change's direction, and not its size. The other quantities are unchecked. No measured shift was compared for Yb.", "limits": "There is no silicon channel, gate metal or fixed charge, and the layer was put at the interface by hand. The potentials have no explicit long-range electrostatics. PET-MAD's energies favour large dipoles more than r²SCAN's do, so it probably exaggerates differences between layers. The slab's free faces can set its gap. The melt's height is fixed by an assumed volume for each oxide, which the added thickness mostly repeats.", "note": "This is one small glass. Its step scatters from glass to glass by 0.6 to 1.2 V, depending on the layer, so only the mean of many is a prediction. A state's shares are of its weight inside VASP's PAW spheres, and another division would give other shares.", "zero_of_the_shifts": "The blank only adds HfO₂ to HfO₂, which should shift nothing, yet its vacuum step lies 0.26 ± 0.05 V from that of the stack with no layer, for an unknown cause. So the zero of these shifts is unsure by about that much, and those from the blank were mostly more negative than the measured ones.", "threshold_shift_of_all_cells_V": {"mean": -0.272, "standard_error": 0.088, "cells": 127, "mean_from_the_stack_with_no_layer": -0.004}, "r2SCAN": {"vacuum_step_hafnia_less_silica_eV": -2.321, "slab_gap_eV": 3.913, "highest_filled_state_shares": {"Si": 0.0, "O": 0.96, "Hf": 0.0, "Yb": 0.03}, "lowest_empty_state_shares": {"Si": 0.0, "O": 0.15, "Hf": 0.84, "Yb": 0.0}, "threshold_shift_V": 1.7, "largest_force_left_eV_per_angstrom": 0.068, "dopants": {"Yb": {"effective_coordination_number": 5.41, "oxygen_bond_angstrom": 2.21, "share_of_its_oxygens_on_Si": 0.66, "share_of_its_oxygens_on_Hf": 0.46}}, "Si_O_Si_bridges": 38, "oxygens_on_one_Si": 20, "O_O_bonds": 0}, "structure_from_the_learned_potentials": {"cell_angstrom": [10.5, 10.5, 29.0], "elements": "Si O O Si Si O O O O Si O O O Si O Si O Si O O O O Si O Si Si Si Si O O Si O O O Si Si Si Si O O O O Si O O O Si O O O O O O O O Si O O O O O O O O O Si O Si O Si O Si O O O Hf O O Hf O Hf Hf Hf O O Hf Hf O Hf O O O Hf O Hf O O O O O Hf Hf O O Hf O Hf O O O O O O Hf Hf O O Hf O O O O O Hf O Hf O O O Hf O Hf O O O Hf Hf O O Hf O O O O O O O O O O O O Yb Yb Yb Yb O O Yb O O Yb Yb Yb", "tags": "01111010111010101101110001110011001101001000010100111111110111100010000121221121212121122221121111212221221111211112212212112222221221121211212111111111111111111111", "positions_angstrom": [[6.169, 8.598, 8.427], [9.979, 0.871, 11.908], [10.006, 3.09, 9.841], [8.464, 1.045, 11.307], [7.177, 3.098, 13.114], [3.147, 6.063, 6.668], [4.439, 4.691, 13.982], [7.966, 6.501, 5.925], [5.422, 7.996, 9.747], [4.78, 3.23, 14.778], [7.726, 2.419, 11.754], [3.481, 0.656, 8.088], [4.772, 6.315, 11.764], [1.668, 5.991, 7.358], [3.66, 8.848, 11.47], [1.436, 3.488, 6.059], [0.596, 1.263, 14.186], [0.188, 0.096, 13.109], [7.749, 8.847, 8.619], [0.036, 6.187, 17.867], [5.244, 0.988, 10.097], [1.579, 7.399, 11.499], [9.06, 3.06, 6.405], [9.16, 4.525, 7.049], [2.323, 1.757, 8.276], [0.152, 4.041, 11.016], [5.022, 4.867, 12.428], [0.884, 6.969, 10.099], [2.502, 4.258, 5.046], [5.231, 5.897, 5.268], [8.827, 7.86, 9.403], [9.855, 4.054, 12.42], [0.892, 1.212, 8.797], [1.892, 6.64, 8.838], [4.982, 7.841, 11.279], [10.334, 6.406, 16.203], [6.396, 6.218, 6.412], [2.43, 8.357, 12.472], [6.425, 4.864, 7.349], [9.197, 1.808, 7.438], [6.635, 4.582, 12.659], [5.918, 7.503, 7.268], [6.14, 3.351, 6.772], [2.119, 2.193, 6.723], [5.834, 2.175, 7.842], [2.921, 2.695, 9.482], [3.899, 4.96, 5.696], [5.752, 2.38, 13.633], [10.445, 3.09, 5.464], [4.702, 3.563, 6.023], [9.727, 9.456, 13.733], [3.274, 1.491, 12.077], [0.187, 5.543, 10.414], [9.007, 7.425, 16.0], [8.245, 7.553, 10.876], [3.048, 2.795, 11.125], [4.289, 3.821, 11.449], [8.747, 0.854, 9.733], [7.493, 2.953, 5.89], [7.014, 8.973, 14.859], [5.911, 8.585, 12.333], [10.409, 8.24, 9.749], [1.635, 3.523, 11.514], [9.209, 6.753, 8.256], [0.376, 6.528, 6.438], [5.028, 0.92, 8.506], [7.489, 10.456, 11.958], [9.854, 1.72, 8.921], [5.696, 10.062, 8.007], [9.309, 6.097, 6.808], [1.32, 4.409, 7.419], [5.548, 9.641, 15.28], [7.303, 10.186, 22.136], [5.723, 3.291, 16.092], [2.049, 2.45, 23.902], [5.553, 3.822, 22.426], [5.773, 0.274, 16.461], [7.589, 3.356, 18.089], [3.805, 6.406, 23.529], [1.952, 8.825, 20.188], [2.052, 3.82, 22.429], [5.458, 10.148, 18.643], [9.052, 9.072, 22.429], [5.554, 1.075, 20.094], [5.555, 5.26, 23.953], [7.269, 2.235, 19.862], [9.21, 10.314, 18.685], [7.301, 7.66, 21.945], [0.305, 6.407, 23.529], [0.3, 7.659, 21.945], [9.052, 7.702, 23.902], [5.617, 8.846, 20.278], [2.139, 4.833, 18.089], [5.554, 0.01, 23.952], [0.287, 7.492, 19.741], [1.03, 7.364, 15.71], [9.072, 6.305, 20.009], [9.008, 3.668, 20.285], [2.05, 7.7, 23.904], [2.204, 4.995, 16.198], [2.052, 9.071, 22.43], [7.304, 6.407, 23.528], [3.797, 7.659, 21.946], [5.64, 3.582, 20.218], [0.303, 1.158, 23.527], [0.302, 10.185, 22.139], [0.235, 2.423, 19.876], [3.84, 8.824, 18.377], [0.666, 0.77, 18.872], [3.697, 6.236, 17.942], [0.299, 2.409, 21.943], [3.752, 3.625, 18.273], [0.26, 3.681, 18.313], [9.045, 4.843, 18.585], [7.231, 7.402, 19.791], [9.052, 0.01, 23.952], [3.796, 2.409, 21.943], [3.774, 7.327, 19.716], [0.304, 4.936, 22.139], [2.053, 0.009, 23.953], [2.074, 3.253, 20.291], [5.55, 2.452, 23.898], [2.985, 7.671, 13.777], [2.12, 9.946, 18.265], [2.055, 5.259, 23.954], [3.803, 1.158, 23.527], [9.05, 2.452, 23.898], [3.803, 4.935, 22.139], [5.55, 7.701, 23.901], [9.053, 3.823, 22.427], [7.501, 6.097, 18.011], [7.303, 1.158, 23.525], [3.802, 10.185, 22.139], [9.056, 1.195, 20.133], [1.915, 10.13, 16.274], [5.552, 9.073, 22.428], [3.956, 2.413, 19.836], [7.298, 2.411, 21.942], [5.548, 6.307, 19.779], [6.932, 7.47, 16.413], [9.054, 5.26, 23.952], [9.008, 8.852, 20.187], [7.304, 4.938, 22.137], [1.927, 6.247, 19.751], [9.909, 4.962, 15.64], [5.695, 5.999, 16.088], [7.005, 8.64, 18.115], [1.627, 9.79, 12.868], [4.925, 8.36, 16.029], [9.149, 0.323, 16.71], [8.179, 2.817, 14.396], [4.641, 10.3, 14.127], [10.243, 3.399, 14.279], [5.56, 4.839, 17.883], [5.156, 0.301, 12.003], [7.362, 1.794, 16.433], [7.297, 0.742, 18.431], [0.203, 8.854, 18.134], [2.726, 0.684, 14.509], [3.394, 2.509, 15.033], [3.562, 0.824, 18.625], [10.412, 9.272, 15.827], [7.952, 8.552, 12.687], [3.467, 6.642, 15.586]]}, "structure_after_r2SCAN": {"cell_angstrom": [10.5, 10.5, 29.0], "elements": "Si O O Si Si O O O O Si O O O Si O Si O Si O O O O Si O Si Si Si Si O O Si O O O Si Si Si Si O O O O Si O O O Si O O O O O O O O Si O O O O O O O O O Si O Si O Si O Si O O O Hf O O Hf O Hf Hf Hf O O Hf Hf O Hf O O O Hf O Hf O O O O O Hf Hf O O Hf O Hf O O O O O O Hf Hf O O Hf O O O O O Hf O Hf O O O Hf O Hf O O O Hf Hf O O Hf O O O O O O O O O O O O Yb Yb Yb Yb O O Yb O O Yb Yb Yb", "tags": "01111010111010101101110001110011001101001000010100111111110111100010000121221121212121122221121111212221221111211112212212112222221221121211212111111111111111111111", "positions_angstrom": [[6.169, 8.598, 8.427], [9.93, 1.007, 11.769], [9.981, 3.097, 9.825], [8.39, 1.099, 11.213], [7.14, 3.156, 13.0], [3.147, 6.063, 6.668], [4.338, 4.706, 13.852], [7.966, 6.501, 5.925], [5.406, 7.978, 9.709], [4.702, 3.249, 14.63], [7.651, 2.479, 11.63], [3.481, 0.656, 8.088], [4.687, 6.368, 11.718], [1.668, 5.991, 7.358], [3.613, 8.913, 11.336], [1.436, 3.488, 6.059], [0.513, 1.293, 14.058], [0.124, 0.175, 12.925], [7.749, 8.847, 8.619], [-0.042, 6.314, 17.601], [5.227, 1.051, 10.082], [1.554, 7.398, 11.458], [9.06, 3.06, 6.405], [9.16, 4.525, 7.049], [2.323, 1.757, 8.276], [0.109, 4.068, 10.984], [4.965, 4.91, 12.32], [0.855, 6.98, 10.061], [2.502, 4.258, 5.046], [5.231, 5.897, 5.268], [8.822, 7.863, 9.384], [9.798, 4.1, 12.385], [0.892, 1.212, 8.797], [1.892, 6.64, 8.838], [4.918, 7.884, 11.219], [10.193, 6.489, 15.942], [6.396, 6.218, 6.412], [2.38, 8.45, 12.334], [6.425, 4.864, 7.349], [9.197, 1.808, 7.438], [6.576, 4.64, 12.585], [5.918, 7.503, 7.268], [6.14, 3.351, 6.772], [2.119, 2.193, 6.723], [5.834, 2.175, 7.842], [2.888, 2.724, 9.459], [3.899, 4.96, 5.696], [5.715, 2.408, 13.516], [10.445, 3.09, 5.464], [4.702, 3.563, 6.023], [9.67, 9.524, 13.525], [3.241, 1.545, 12.059], [0.141, 5.566, 10.381], [8.881, 7.512, 15.712], [8.237, 7.547, 10.854], [3.003, 2.835, 11.089], [4.259, 3.857, 11.344], [8.688, 0.856, 9.658], [7.493, 2.953, 5.89], [6.937, 9.077, 14.691], [5.864, 8.633, 12.252], [10.397, 8.269, 9.72], [1.59, 3.556, 11.507], [9.209, 6.753, 8.256], [0.376, 6.528, 6.438], [5.028, 0.92, 8.506], [7.468, 10.502, 11.923], [9.854, 1.72, 8.921], [5.696, 10.062, 8.007], [9.309, 6.097, 6.808], [1.32, 4.409, 7.419], [5.446, 9.672, 15.104], [7.21, 10.304, 21.77], [5.647, 3.32, 15.936], [1.957, 2.568, 23.536], [5.461, 3.939, 22.06], [5.654, 0.319, 16.269], [7.549, 3.41, 17.771], [3.712, 6.523, 23.163], [1.854, 8.92, 19.863], [1.96, 3.938, 22.063], [5.364, 10.238, 18.361], [8.96, 9.19, 22.063], [5.463, 1.209, 19.754], [5.463, 5.378, 23.587], [7.192, 2.326, 19.526], [9.145, 10.419, 18.401], [7.209, 7.778, 21.579], [0.212, 6.525, 23.163], [0.208, 7.777, 21.579], [8.96, 7.819, 23.536], [5.547, 8.958, 19.966], [2.03, 4.913, 17.786], [5.462, 0.128, 23.586], [0.178, 7.574, 19.414], [0.884, 7.402, 15.383], [8.979, 6.403, 19.672], [8.932, 3.787, 19.939], [1.958, 7.818, 23.538], [2.023, 5.021, 15.889], [1.96, 9.189, 22.064], [7.212, 6.524, 23.162], [3.705, 7.777, 21.58], [5.556, 3.694, 19.852], [0.211, 1.275, 23.161], [0.21, 10.302, 21.773], [0.146, 2.533, 19.531], [3.748, 8.922, 18.083], [0.583, 0.871, 18.566], [3.558, 6.314, 17.604], [0.207, 2.526, 21.577], [3.645, 3.721, 17.948], [0.178, 3.776, 17.976], [8.962, 4.932, 18.224], [7.134, 7.484, 19.467], [8.96, 0.128, 23.586], [3.704, 2.526, 21.577], [3.648, 7.415, 19.378], [0.212, 5.054, 21.773], [1.961, 0.127, 23.587], [1.979, 3.379, 19.939], [5.458, 2.569, 23.532], [2.956, 7.829, 13.66], [2.035, 10.041, 17.986], [1.963, 5.376, 23.588], [3.711, 1.275, 23.161], [8.958, 2.569, 23.532], [3.711, 5.053, 21.773], [5.458, 7.819, 23.534], [8.961, 3.94, 22.061], [7.392, 6.161, 17.734], [7.211, 1.276, 23.159], [3.71, 10.302, 21.773], [8.982, 1.322, 19.816], [1.84, 10.172, 16.016], [5.46, 9.19, 22.062], [3.862, 2.519, 19.495], [7.206, 2.529, 21.576], [5.424, 6.43, 19.434], [6.83, 7.502, 16.156], [8.962, 5.378, 23.586], [8.912, 8.955, 19.865], [7.212, 5.055, 21.771], [1.826, 6.345, 19.445], [9.664, 5.008, 15.566], [5.622, 6.017, 15.813], [6.892, 8.698, 17.819], [1.55, 9.876, 12.652], [4.853, 8.358, 15.804], [9.076, 0.409, 16.441], [8.149, 2.848, 14.266], [4.541, 10.339, 13.972], [10.242, 3.454, 14.226], [5.474, 4.889, 17.615], [5.182, 0.344, 11.948], [7.286, 1.821, 16.176], [7.23, 0.788, 18.172], [0.11, 8.951, 17.838], [2.655, 0.764, 14.262], [3.321, 2.539, 14.909], [3.449, 0.906, 18.368], [10.358, 9.349, 15.584], [7.904, 8.561, 12.633], [3.413, 6.631, 15.324]]}, "run_times": ["melt and quench of 2 cells with the learned potential PET-MAD, 64 runs (164 atoms): 2,050 to 5,884 s each on 4 vCPUs (AMD EPYC, Intel Xeon).", "r²SCAN relaxation in VASP, 128 runs (164 atoms): 921 to 14,231 s each on 16 vCPUs (AMD EPYC, Intel Xeon).", "HSE06 single point in VASP, 4 runs (164 atoms): 1,206 to 1,840 s each on 16 vCPUs (AMD EPYC)."]}